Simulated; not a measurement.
{"formula": "Zr3Ir2PtZn3", "space_group": "P-62m", "property": "orbital make-up of the electronic states", "method": {"name": "r²SCAN, with Löwdin's projections of the states", "program": "our DFT code", "known_error": "In our tests on 61 crystals, our DFT code and VASP agreed within 0.05 eV on a centre and 1 point on a share nine times in ten, but another choice of orbitals often changes a share by 10 to 60% of itself, and typically moves a centre by 0.1 eV, or by 0.3 for an early metal's d and 0.7 for a metal's p."}, "notes": ["Our DFT code projects the states on free atoms' orbitals, made orthogonal by Löwdin's method, and our own script averages over energy, so counts and shares are approximate.", "A shell's centre is the mean energy of the middle 80% of its filled states, over all its element's atoms, and its marks are the means around their 10% and 90% points. Its count includes its share of the bonds, so a formally empty shell has one too.", "In our tests against measurement (in arXiv:1505.05245 and arXiv:2007.11150), r²SCAN put the d states of Zn and Cd 1.6 to 3.2 eV too high.", "Energies are from the Fermi level, and states are counted down to −12 eV, or −17 for Zr 4d and Zn 3d. A shell may have gaps between its marks, so its centre is a mean and needn't be a level. Weight in a distant band can pull a mark far out, and the centre too.", "Densities of states are of both spins, and are converged to about 5%, except beside narrow peaks and in dips. Those at the Fermi level are averaged over about 0.1 eV, so beside a steep edge they take in its tail.", "The rest of the states lies in shells that aren't named, such as most elements' outer s, or in no orbital, as between the atoms. Most metals' empty p shells aren't projected on, so their neighbours' counts and shares take in part of that weight.", "These states are calculated without spin–orbit coupling, which would split Ir 5d and Pt 5d."], "values": {"filled_shells": {"Zr 4d": {"electrons_per_atom": 3.2, "centre_eV": -2.62, "lower_mark_eV": -5.5, "upper_mark_eV": -0.3}, "Ir 5d": {"electrons_per_atom": 8.1, "centre_eV": -3.08, "lower_mark_eV": -4.6, "upper_mark_eV": -1.6}, "Pt 5d": {"electrons_per_atom": 9.2, "centre_eV": -3.59, "lower_mark_eV": -5.7, "upper_mark_eV": -2.2}, "Zn 3d": {"electrons_per_atom": 9.9, "centre_eV": -7.28, "lower_mark_eV": -7.5, "upper_mark_eV": -6.7}}, "states_at_the_fermi_level_per_eV_per_atom": 0.68, "mean_states_per_eV_per_atom_in_ranges_from_the_fermi_level": {"−1.5 to 0 eV": 0.51, "−0.3 to 0 eV": 0.67, "0 to 0.3 eV": 0.65, "0 to 1.5 eV": 0.46}, "shares_at_the_fermi_level_percent": {"Zr 4d": 52, "Ir 5d": 13, "Pt 5d": 3, "Zn 3d": 1, "the rest": 31}, "states_at_the_fermi_level_per_eV_per_atom_of_its_element": {"Zr 4d": 1.07, "Ir 5d": 0.4, "Pt 5d": 0.18, "Zn 3d": 0.013}}, "structure": {"cell": {"a": 7.172, "c": 3.456}, "sites": [["Zr", "3f", 0.4033, 0, 0], ["Ir", "2d", "1/3", "2/3", 0.5], ["Pt", "1a", 0, 0, 0], ["Zn", "3g", 0.7338, 0, 0.5]], "relaxed_in": "r²SCAN", "starting_structure": "a calculated one from the Open Quantum Materials Database"}, "ground_state": {"method": "r²SCAN", "program": "our DFT code", "energy_above_hull_meV_per_atom": 48, "magnetic_order": "none"}, "notes_on_the_results": {"notes": ["Within 1.5 eV of the Fermi level the density of states, per eV and atom and averaged over about 0.1 eV, is highest (0.70) at the upper end of that range. Within 1.5 eV of the Fermi level it is lowest (0.25) at +1.05 eV."]}, "run_times": {"this_property": ["Our DFT code, r²SCAN single point with density of states (9 atoms, 360 k-points, 2,299-point k-mesh for the density of states): 25 s on 16 vCPUs (AMD EPYC)."]}}